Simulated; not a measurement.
{"material": "amorphous SiO₂/largely crystalline HfO₂ with an oxide layer of 50% B and 50% Mo", "family": "dipole layers between amorphous silica and largely crystalline hafnia", "design": {"dopant": "Mo", "codopant": "B", "share": 50}, "added_cations_1e14_per_cm2": {"B": 3.63, "Mo": 3.63}, "method": "Learned potentials made this structure. NEP89 quenched the two films, and PET-MAD relaxed them, and then, with every mass set to 25 u, melted the middle of the stack at 5000 K, held it at 3200 K for 4.5 ps, cooled it to 1400 K in 9 ps and then to 100 K, and relaxed it. r²SCAN at 500 eV (PAW, Γ point, dipole correction) then relaxed it for up to 12 steps, towards 0.12 eV/Å. Atoms tagged 0 stayed where the potentials put them, and those tagged 2 moved as one body. The undoped stacks' and crystalline oxides' values were calculated beforehand in the DFT code, with the same PAW files. A threshold shift is the vacuum step of a blank, which is the same stack with a layer of HfO₂, less this stack's.", "check_against_measurements": "This method missed its check: for six elements, differences between mean shifts were 0.32 V off, where 0.25 was allowed and predicting no change gives 0.44. That supports a large change's direction, and not its size. The other quantities are unchecked. No measured shift was compared for B. No measured shift was compared for Mo.", "limits": "There is no silicon channel, gate metal or fixed charge, and the layer was put at the interface by hand. The potentials have no explicit long-range electrostatics. PET-MAD's energies favour large dipoles more than r²SCAN's do, so it probably exaggerates differences between layers. The slab's free faces can set its gap. The melt's height is fixed by an assumed volume for each oxide, which the added thickness mostly repeats.", "note": "This is one small glass. Its step scatters from glass to glass by 0.6 to 1.2 V, depending on the layer, so only the mean of many is a prediction. A state's shares are as the DFT code divides it among the atoms, and another division would give other shares.", "zero_of_the_shifts": "The blank only adds HfO₂ to HfO₂, which should shift nothing, yet its vacuum step lies 0.26 ± 0.05 V from that of the stack with no layer, for an unknown cause. So the zero of these shifts is unsure by about that much, and those from the blank were mostly more negative than the measured ones. This layer's mean shift is negative from the blank and positive from the stack with no layer, so the calculation doesn't show which way it moves a threshold.", "threshold_shift_of_all_cells_V": {"mean": -0.224, "standard_error": 0.072, "cells": 122, "mean_from_the_stack_with_no_layer": 0.048}, "r2SCAN": {"vacuum_step_hafnia_less_silica_eV": -1.705, "slab_gap_eV": 2.678, "highest_filled_state_shares": {"O": 0.96, "Si": 0.01, "Hf": 0.02, "B": 0.0, "Mo": 0.01}, "lowest_empty_state_shares": {"O": 0.39, "Si": 0.01, "Hf": 0.03, "B": 0.01, "Mo": 0.57}, "threshold_shift_V": 0.003, "largest_force_left_eV_per_angstrom": 0.055, "dopants": {"B": {"effective_coordination_number": 3.22, "oxygen_bond_angstrom": 1.403, "share_of_its_oxygens_on_Si": 0.25, "share_of_its_oxygens_on_Hf": 0.58}, "Mo": {"effective_coordination_number": 4.47, "oxygen_bond_angstrom": 1.82, "share_of_its_oxygens_on_Si": 0.17, "share_of_its_oxygens_on_Hf": 0.61}}, "Si_O_Si_bridges": 44, "oxygens_on_one_Si": 8, "O_O_bonds": 0}, "structure_from_the_learned_potentials": {"cell_angstrom": [10.5, 10.5, 30.0], "elements": "O O O O O Si Si Si Si O Si Si O O O O O O O O Si Si O O Si Si O O O O Si O O Si Si O O Si O O Si Si Si Si O Si O O O O O O Si Si O O O Si O O O O O Si O O O O O Si O O Hf O Hf Hf Hf Hf O O O O O O O O O O O Hf O O O O O O O O O O O O O O Hf Hf Hf O O O O O Hf Hf Hf O O O O O Hf Hf Hf Hf Hf Hf O Hf O Hf Hf O O O O O Hf Hf O O Hf O O O O B O O O Mo O O O Mo O Mo B O O O O O O O Mo B B O O O", "tags": "01101001111001001110010101100011110000111111101110000111000000000011100122111121112121122122212112121221121221212121121212212222112211112122211211111111111111111111111111", "positions_angstrom": [[1.5, 6.109, 8.796], [0.086, 1.411, 11.858], [7.745, 7.42, 12.272], [9.453, 1.032, 5.469], [6.535, 5.102, 12.953], [4.208, 8.184, 6.474], [9.647, 2.476, 6.264], [8.87, 8.416, 12.959], [6.516, 6.392, 11.943], [3.906, 9.332, 10.881], [7.229, 4.27, 9.792], [3.072, 6.487, 8.662], [7.533, 4.379, 8.165], [9.929, 5.084, 12.303], [8.498, 3.562, 5.85], [2.8, 2.696, 7.788], [2.126, 1.453, 10.043], [0.777, 3.629, 10.629], [5.085, 7.228, 12.096], [9.347, 2.106, 7.827], [7.524, 4.675, 6.579], [9.945, 4.527, 10.766], [7.769, 8.031, 7.908], [2.471, 2.546, 12.384], [6.704, 9.218, 7.937], [0.186, 6.928, 9.153], [6.425, 3.11, 14.903], [3.265, 4.152, 5.704], [8.193, 6.123, 6.194], [9.105, 8.671, 5.668], [1.357, 2.228, 11.246], [5.111, 2.079, 12.572], [9.086, 0.577, 9.968], [6.323, 1.928, 11.495], [9.963, 10.041, 5.98], [0.976, 9.902, 5.461], [5.645, 8.907, 6.752], [2.952, 1.328, 8.652], [6.053, 0.456, 10.911], [1.387, 3.223, 20.807], [5.748, 4.445, 14.231], [3.728, 7.762, 11.33], [9.083, 0.809, 11.573], [3.778, 2.627, 13.342], [9.746, 5.837, 9.859], [2.338, 2.895, 6.231], [7.855, 1.79, 12.059], [3.655, 6.696, 10.129], [6.758, 5.697, 10.456], [3.351, 7.867, 7.827], [0.69, 3.065, 6.099], [9.98, 10.101, 7.602], [4.397, 5.188, 6.342], [5.004, 10.161, 10.017], [5.862, 9.017, 9.288], [4.209, 4.135, 13.737], [5.934, 4.643, 6.139], [2.359, 10.478, 6.076], [3.961, 5.355, 7.91], [3.424, 9.337, 5.654], [2.252, 0.192, 7.708], [2.692, 1.472, 5.481], [4.458, 0.77, 8.916], [8.807, 7.499, 6.801], [10.143, 7.243, 7.664], [4.354, 6.725, 5.727], [0.555, 8.037, 10.296], [8.625, 3.708, 10.419], [6.216, 3.089, 10.33], [9.003, 0.622, 8.384], [7.481, 0.161, 7.954], [10.415, 7.889, 12.618], [3.953, 5.119, 24.11], [5.103, 3.368, 24.535], [8.343, 9.073, 20.133], [5.504, 6.686, 16.874], [8.717, 5.322, 20.588], [0.63, 7.397, 19.132], [10.353, 3.378, 24.539], [9.394, 0.47, 20.407], [7.897, 9.196, 18.286], [3.059, 1.821, 18.418], [2.661, 3.376, 24.486], [0.275, 4.25, 16.882], [5.424, 5.12, 22.721], [6.687, 3.443, 20.905], [10.413, 9.29, 19.444], [5.423, 8.621, 22.719], [10.35, 10.377, 24.534], [5.572, 5.064, 20.119], [7.908, 10.375, 24.485], [7.95, 8.625, 22.527], [5.424, 1.623, 22.716], [1.311, 0.313, 20.724], [2.658, 10.373, 24.482], [4.105, 6.418, 20.628], [3.495, 7.068, 16.325], [2.702, 1.628, 22.527], [4.027, 10.447, 20.623], [2.701, 8.627, 22.522], [2.324, 8.761, 19.154], [5.1, 10.372, 24.532], [5.098, 6.87, 24.534], [0.192, 4.969, 19.822], [7.607, 8.905, 16.297], [1.289, 10.378, 23.009], [1.656, 5.929, 16.643], [7.952, 5.124, 22.53], [10.349, 6.874, 24.535], [3.376, 1.89, 14.763], [7.906, 6.878, 24.485], [7.874, 4.941, 18.889], [6.542, 3.372, 23.009], [7.795, 1.801, 20.346], [1.292, 3.378, 23.011], [1.453, 8.054, 17.083], [6.821, 6.539, 20.87], [7.953, 1.627, 22.528], [6.947, 10.447, 20.846], [7.91, 3.375, 24.486], [2.424, 5.098, 20.382], [3.951, 8.621, 24.108], [9.201, 8.624, 24.113], [8.76, 5.276, 17.126], [6.538, 6.871, 23.01], [9.204, 5.124, 24.114], [2.657, 6.876, 24.478], [3.956, 1.621, 24.11], [3.922, 3.653, 20.371], [3.019, 1.645, 20.393], [6.54, 10.373, 23.009], [0.173, 8.627, 22.723], [2.222, 5.944, 18.567], [3.267, 10.208, 16.718], [1.266, 2.112, 16.642], [5.66, 5.563, 15.35], [9.205, 1.627, 24.114], [3.68, 8.476, 20.547], [0.174, 1.63, 22.723], [2.702, 5.122, 22.525], [1.287, 6.876, 23.006], [8.9, 5.316, 15.005], [8.268, 3.291, 16.679], [0.172, 5.126, 22.721], [1.25, 5.614, 14.642], [0.554, 3.017, 17.428], [1.57, 6.962, 20.929], [10.451, 3.084, 14.23], [7.456, 0.592, 16.003], [3.151, 2.309, 16.617], [5.277, 5.301, 18.252], [8.842, 9.894, 12.287], [2.232, 7.751, 12.039], [3.209, 8.642, 17.387], [10.264, 6.535, 17.484], [6.903, 2.149, 16.589], [0.9, 7.898, 11.659], [8.578, 8.546, 14.544], [7.103, 1.848, 18.435], [5.734, 8.628, 16.178], [9.338, 7.21, 20.207], [4.605, 8.219, 18.571], [3.002, 4.042, 16.608], [0.278, 2.7, 18.719], [10.279, 4.743, 14.067], [0.143, 10.446, 20.142], [0.124, 3.486, 19.934], [5.033, 2.166, 16.826], [9.356, 3.227, 20.583], [7.566, 6.883, 16.854]]}, "structure_after_r2SCAN": {"cell_angstrom": [10.5, 10.5, 30.0], "elements": "O O O O O Si Si Si Si O Si Si O O O O O O O O Si Si O O Si Si O O O O Si O O Si Si O O Si O O Si Si Si Si O Si O O O O O O Si Si O O O Si O O O O O Si O O O O O Si O O Hf O Hf Hf Hf Hf O O O O O O O O O O O Hf O O O O O O O O O O O O O O Hf Hf Hf O O O O O Hf Hf Hf O O O O O Hf Hf Hf Hf Hf Hf O Hf O Hf Hf O O O O O Hf Hf O O Hf O O O O B O O O Mo O O O Mo O Mo B O O O O O O O Mo B B O O O", "tags": "01101001111001001110010101100011110000111111101110000111000000000011100122111121112121122122212112121221121221212121121212212222112211112122211211111111111111111111111111", "positions_angstrom": [[1.5, 6.109, 8.796], [0.107, 1.609, 11.837], [7.826, 7.603, 12.156], [9.453, 1.032, 5.469], [6.735, 5.279, 12.818], [4.208, 8.184, 6.474], [9.647, 2.476, 6.264], [8.948, 8.56, 12.892], [6.619, 6.555, 11.815], [3.92, 9.382, 10.866], [7.257, 4.344, 9.784], [3.072, 6.487, 8.662], [7.533, 4.379, 8.165], [10.136, 5.17, 12.239], [8.498, 3.562, 5.85], [2.8, 2.696, 7.788], [2.143, 1.475, 10.046], [0.809, 3.711, 10.455], [5.166, 7.326, 12.022], [9.347, 2.106, 7.827], [7.524, 4.675, 6.579], [9.993, 4.607, 10.716], [7.769, 8.031, 7.908], [2.505, 2.772, 12.279], [6.704, 9.218, 7.937], [0.21, 6.975, 9.144], [6.543, 3.39, 14.729], [3.265, 4.152, 5.704], [8.193, 6.123, 6.194], [9.105, 8.671, 5.668], [1.39, 2.363, 11.172], [5.124, 2.133, 12.52], [9.121, 0.654, 9.958], [6.35, 1.988, 11.462], [9.963, 10.041, 5.98], [0.976, 9.902, 5.461], [5.645, 8.907, 6.752], [2.952, 1.328, 8.652], [6.094, 0.511, 10.879], [1.57, 3.861, 20.664], [5.853, 4.687, 14.04], [3.768, 7.809, 11.299], [9.134, 0.95, 11.546], [3.839, 2.86, 13.197], [9.731, 5.922, 9.841], [2.338, 2.895, 6.231], [7.871, 1.868, 12.045], [3.664, 6.717, 10.124], [6.802, 5.819, 10.345], [3.351, 7.867, 7.827], [0.69, 3.065, 6.099], [9.98, 10.101, 7.602], [4.397, 5.188, 6.342], [5.034, 10.194, 10.015], [5.88, 9.03, 9.3], [4.35, 4.372, 13.45], [5.934, 4.643, 6.139], [2.359, 10.478, 6.076], [3.961, 5.355, 7.91], [3.424, 9.337, 5.654], [2.252, 0.192, 7.708], [2.692, 1.472, 5.481], [4.458, 0.77, 8.916], [8.807, 7.499, 6.801], [10.143, 7.243, 7.664], [4.354, 6.725, 5.727], [0.616, 8.081, 10.277], [8.643, 3.804, 10.459], [6.241, 3.168, 10.321], [9.003, 0.622, 8.384], [7.481, 0.161, 7.954], [10.476, 7.976, 12.601], [4.141, 5.769, 23.949], [5.291, 4.018, 24.374], [8.497, 9.658, 19.988], [5.577, 7.11, 16.524], [8.882, 5.932, 20.433], [0.758, 7.979, 18.931], [10.541, 4.027, 24.378], [9.559, 1.092, 20.213], [8.002, 9.618, 18.152], [3.199, 2.346, 18.291], [2.849, 4.025, 24.325], [0.383, 4.767, 16.718], [5.612, 5.769, 22.56], [6.878, 4.084, 20.749], [10.551, 9.882, 19.277], [5.61, 9.271, 22.558], [10.538, 11.026, 24.373], [5.773, 5.689, 19.909], [8.096, 11.025, 24.323], [8.138, 9.274, 22.366], [5.612, 2.272, 22.555], [1.466, 0.902, 20.568], [2.846, 11.022, 24.32], [4.288, 7.03, 20.412], [3.576, 7.588, 16.09], [2.89, 2.277, 22.365], [4.153, 11.016, 20.457], [2.888, 9.276, 22.361], [2.418, 9.362, 18.901], [5.288, 11.021, 24.37], [5.286, 7.519, 24.373], [0.371, 5.603, 19.69], [7.698, 9.361, 16.153], [1.476, 11.027, 22.847], [1.742, 6.494, 16.457], [8.139, 5.773, 22.368], [10.537, 7.524, 24.374], [3.44, 2.262, 14.671], [8.094, 7.528, 24.324], [7.985, 5.536, 18.756], [6.73, 4.021, 22.848], [7.98, 2.419, 20.202], [1.48, 4.028, 22.85], [1.544, 8.578, 16.884], [7.002, 7.17, 20.702], [8.141, 2.277, 22.367], [7.13, 11.075, 20.707], [8.098, 4.025, 24.325], [2.624, 5.719, 20.203], [4.139, 9.27, 23.946], [9.389, 9.274, 23.951], [8.852, 5.776, 16.957], [6.726, 7.521, 22.849], [9.392, 5.774, 23.952], [2.845, 7.526, 24.316], [4.144, 2.271, 23.949], [4.107, 4.282, 20.178], [3.211, 2.229, 20.246], [6.727, 11.022, 22.848], [0.36, 9.276, 22.561], [2.353, 6.5, 18.36], [3.372, 10.744, 16.505], [1.37, 2.611, 16.549], [5.686, 5.85, 15.112], [9.393, 2.276, 23.952], [3.722, 9.047, 20.336], [0.362, 2.28, 22.562], [2.89, 5.771, 22.363], [1.475, 7.525, 22.845], [9.051, 5.726, 14.845], [8.295, 3.813, 16.555], [0.36, 5.775, 22.559], [1.441, 5.909, 14.496], [0.688, 3.559, 17.306], [1.809, 7.64, 20.731], [10.548, 3.348, 14.286], [7.617, 1.012, 15.928], [3.249, 2.78, 16.484], [5.394, 5.916, 18.049], [8.971, 10.026, 12.233], [2.283, 7.801, 12.026], [3.341, 9.173, 17.165], [10.346, 7.062, 17.323], [7.007, 2.575, 16.478], [0.959, 7.959, 11.64], [8.651, 8.786, 14.461], [7.246, 2.343, 18.326], [5.829, 9.086, 15.953], [9.525, 7.815, 20.098], [4.687, 8.86, 18.373], [3.155, 4.505, 16.437], [0.452, 3.31, 18.615], [10.448, 5.003, 14.029], [0.299, 11.04, 19.971], [0.313, 4.117, 19.816], [5.168, 2.615, 16.712], [9.541, 3.866, 20.462], [7.615, 7.319, 16.65]]}, "run_times": ["melt and quench of 2 cells with the learned potential PET-MAD, 64 runs (170 atoms): 2,168 to 5,358 s each on 4 vCPUs (AMD EPYC, Intel Xeon).", "r²SCAN relaxation, 128 runs (170 atoms): 112 to 1,341 s each on 16 vCPUs (AMD EPYC, Intel Xeon).", "HSE06 single point, 4 runs (170 atoms): 652 to 922 s each on 16 vCPUs (AMD EPYC, Intel Xeon)."]}